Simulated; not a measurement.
{"step": "CH2C(CH2)NH2* → CH2C(CH2)NH* + H*", "face": "Cu(111)", "about": "Part of a network of reactions for the thermal atomic layer deposition of Cu on itself. The slab was cut from the crystal at rev-vdW-DF2's lattice (a = 3.608 Å), and is 6.2 Å thick, with its lowest 50% of atoms held. In rev-vdW-DF2's tests of this slab with Cl, CO and an adatom, a finer k-mesh than the energies' moved an energy of adsorption by up to 0.02 eV (1.4%), a wider cell (where the site was the same) by 0.03 eV (2.2%), and more held layers by 0.04 eV (3.0%), where the percentages are of those energies' mean size.", "method": "Plane-wave PAW DFT in our DFT code. rev-vdW-DF2 made the structures and vibrations, from starts that learned potentials proposed, and r²SCAN+rVV10, optB88-vdW and RPBE are single points on those structures. optB88-vdW is close kin to rev-vdW-DF2, so their agreement shows little, and RPBE has no dispersion, so it binds large fragments too weakly. A star marks what is adsorbed. Each fragment is alone in its cell on a clean face, where a film that grows is crowded and rough. Energies are electronic, with no zero-point energy unless they say so. The slab is Cu64, with its lowest 32 atoms held, in a cell of 0.90 nm² by 22.5 Å, with a dipole correction. Its k-mesh is 2×2 shifted for structures and 4×4 shifted for energies, which are extrapolated from a Gaussian smearing of 0.2 eV. Each energy had a search for lower electronic states. rev-vdW-DF2's also tested for a magnet, and the other methods have spin only where it found one. Wavenumbers are with the slab held still, so by the reduced mass the stretch of a bond to one of its atoms is too low, by up to about half where that atom is much the lighter. Reactants and products are each at their lowest found, and apart, from runs that aren't among those timed here. Atoms count as bonded within 1.22 times the sum of their covalent radii plus 0.1 Å, and hollows of different stacking aren't told apart.", "search": "The learned potential PET-MAD began 18 scans and 40 guesses with the bonds half made, and refined the lowest, which it also tried at 24 other places. Another learned potential climbed from 32 copies of the lowest tops. DFT tried 1 of the lowest paths, and a lower one may exist. Moves between sites and conformers are taken to be faster than the step. One calculator jumped between all these structures, which is the likely cause of any warning on its trajectory's energy.", "known_errors": ["Against 15 barriers of small molecules on Ru, Rh, Ir and NiAl, derived from measurements (three are those of functionals that match molecular beams, one of them RPBE), the mean absolute error was 0.41 eV (46% of the mean size) in rev-vdW-DF2, 0.50 (55%) in r²SCAN+rVV10, 0.35 (39%) in optB88-vdW and 0.16 (18%) in RPBE. On average rev-vdW-DF2 put the 7 from the gas 0.56 eV (77%) too low, the 5 splittings on the surface 0.29 eV (31%) too low and the 3 recombinations 0.28 eV (22%) too high. In rev-vdW-DF2, 29 differences between them of over 0.2 eV (0.87 on average) were 58% off, and 86% had the right sign. So rev-vdW-DF2 missed our pass mark (0.2 eV and 25%, with differences under 50% off and 85% right in sign). RPBE met it. Trends between faces are barely tested. No measured case had a halogen, a precursor or a large ligand, or was on Mo or a silicide.", "A random 162 steps were searched again on PET-MAD alone, about three times as hard and from another seed. In rev-vdW-DF2 its top was over 0.1 eV lower (about 14% of a typical barrier) in 24, and that much higher in 11. Only 10 of the lower ones were converged saddles that lead to the products, and those were at most 0.5 eV lower.", "As a test of the program alone, VASP made r²SCAN+rVV10 single points on the same structures for 1099 steps of smaller fragments without spin. Its barriers differed from our DFT code's by a mean 0.004 eV (0.6% of their mean size), and by at most 0.03."], "outcome": "The top is a saddle that was converged on DFT's forces, with a negative curvature along its mode. DFT relaxations from its two sides gave the structures before and after it. Those could stop at 0.05 eV/Å, so either may be a shelf and no true minimum.", "top_above_the_reactants_eV": {"rev-vdW-DF2": 1.44, "r²SCAN+rVV10": 1.47, "optB88-vdW": 1.48, "RPBE": 1.45, "range": "0.04 eV, 3% of their mean size (0.04 eV without RPBE)"}, "reaction_energy_eV": {"rev-vdW-DF2": 0.61, "r²SCAN+rVV10": 0.45, "optB88-vdW": 0.66, "RPBE": 0.74, "range": "0.29 eV, 47% of their mean size (0.21 eV without RPBE)", "signs": "agree"}, "rates": {"about": "By transition-state theory, at kT/h over the highest in free energy of the top and the two sides, with no tunnelling, diffusion or count of equivalent paths. Where two fragments meet, a constant is per site, and is to be multiplied by both coverages. The adsorbate's atoms vibrate harmonically on a rigid slab, with imaginary modes and those under 50 cm⁻¹ raised to that, which understates the entropy of what is loosely bound.", "°C": [200, 300, 400], "forward": {"rev-vdW-DF2_zero_point_change_to_the_top_eV": -0.24, "rev-vdW-DF2_prefactor_over_the_top_at_300_°C_per_s": "7.2e+12", "log10_rate_constant_per_s": {"rev-vdW-DF2": [0.1, 2.3, 4.0], "r²SCAN+rVV10": [-0.3, 2.1, 3.8], "optB88-vdW": [-0.4, 2.0, 3.7], "RPBE": [0.0, 2.3, 3.9], "range": [0.5, 0.3, 0.3], "range_without_RPBE": [0.5, 0.3, 0.3]}}, "backward": {"rev-vdW-DF2_zero_point_change_to_the_top_eV": -0.06, "rev-vdW-DF2_prefactor_over_the_top_at_300_°C_per_s": "2.3e+13", "log10_rate_constant_per_s": {"rev-vdW-DF2": [5.1, 6.6, 7.7], "r²SCAN+rVV10": [3.1, 4.9, 6.2], "optB88-vdW": [5.2, 6.7, 7.8], "RPBE": [6.4, 7.7, 8.6], "range": [3.3, 2.8, 2.4], "range_without_RPBE": [2.1, 1.8, 1.6]}}}, "in_rev-vdW-DF2": {"apart": {"CH2C(CH2)NH2*": "C to 1 Cu (×2); N to 1 Cu", "CH2C(CH2)NH*": "C to 1 Cu (×3); N to 2 Cu", "H*": "H to 3 Cu"}, "along_the_path": {"before": {"eV_against_the_top_on_the_structures_mesh": -1.39, "parting_N8–H9_Å": 1.02, "bonded": "C to 1 Cu (×2)"}, "top": {"eV_against_the_top_on_the_structures_mesh": 0.0, "parting_N8–H9_Å": 1.66, "bonded": "C to 1 Cu (×2); N to 1 Cu; H to 1 Cu"}, "after": {"eV_against_the_top_on_the_structures_mesh": -0.59, "parting_N8–H9_Å": 2.89, "bonded": "C to 1 Cu (×3); N to 1 Cu; H to 3 Cu"}}, "at_the_top": {"bonds_to_the_slab_Å": {"C1–Cu(s)": [2.07], "C5–Cu(s)": [2.04], "N8–Cu(s)": [2.26], "H9–Cu(s)": [1.75]}, "own_bonds_Å": {"C1–C4": 1.46, "C4–C5": 1.45, "C4–N8": 1.35}, "bader_charge_e": -0.51, "bader_charges_e": {"C1": -0.18, "C4": 0.45, "C5": -0.18, "N8": -1.04}, "work_function_eV": {"clean": 5.02, "with_it": 4.68}, "d_band_centre_of_the_bonded_atoms_when_clean_eV": -2.44, "largest_move_of_a_slab_atom_Å": 0.16, "wavenumbers_cm-1": "1028i 73 94 111 199 330 355 410 466 587 624 640 689 749 850 871 901 975 985 1032 1105 1299 1344 1414 1430 2992 3007 3063 3081 3333", "structure_Å": "C1 0.00 0.00 2.20; H2 0.88 0.49 2.62; H3 -0.11 -1.03 2.55; C4 -1.22 0.79 2.22; C5 -1.15 2.24 2.12; H6 -2.03 2.76 2.52; H7 -0.20 2.67 2.46; N8 -2.45 0.23 2.26; H9 -3.57 0.71 1.14; H10 -2.43 -0.79 2.40; Cu(s) 0.24 0.00 0.14; Cu(s) -1.10 2.35 0.08; Cu(s) -2.44 0.00 0.01"}}, "run_times": ["a search for a fragment's poses with the learned potential PET-MAD (74 atoms): 365 s on 16 vCPUs (AMD EPYC).", "a search for a step's saddles with the learned potential PET-MAD (74 atoms): 511 s on 16 vCPUs (AMD EPYC).", "rev-vdW-DF2 search for a saddle and its ends in our DFT code, with the learned potential PET-MAD choosing the steps (74 atoms): 529 s on 16 vCPUs (AMD EPYC).", "rev-vdW-DF2 relaxation of a slab in our DFT code (64 atoms): 33 s on 16 vCPUs (AMD EPYC).", "rev-vdW-DF2 single point on a slab in our DFT code, with a search for lower electronic states, 3 runs (64 to 74 atoms): 61 to 471 s each on 16 vCPUs (AMD EPYC, Intel Xeon).", "r²SCAN+rVV10 single point on a slab in our DFT code, with a search for lower electronic states, 2 runs (64 to 74 atoms): 156 to 517 s each on 16 vCPUs (AMD EPYC, Intel Xeon).", "optB88-vdW single point on a slab in our DFT code, with a search for lower electronic states, 2 runs (64 to 74 atoms): 51 to 53 s each on 16 vCPUs (AMD EPYC).", "RPBE single point on a slab in our DFT code, with a search for lower electronic states, 2 runs (64 to 74 atoms): 42 to 57 s each on 16 vCPUs (AMD EPYC).", "searches for saddles and their ends with a learned potential, and not DFT (74 atoms): 21 s on one shared H100.", "rev-vdW-DF2 force constants of an adsorbate by finite differences in our DFT code, 2 runs (74 atoms): 389 to 493 s each on 16 vCPUs (AMD EPYC)."]}